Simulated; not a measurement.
{"material": "amorphous SiO₂/largely crystalline HfO₂ with an oxide layer of 50% Mg and 50% Tm, at 3.6×10¹⁴ cations/cm²", "family": "thinner and thicker dipole layers between amorphous silica and largely crystalline hafnia", "design": {"dopant": "Mg", "codopant": "Tm", "share": 50, "cations": 4}, "added_cations_1e14_per_cm2": {"Mg": 1.81, "Tm": 1.81}, "method": "Learned potentials made this structure. NEP89 quenched the two films, and PET-MAD relaxed them, and then, with every mass set to 25 u, melted the middle of the stack at 5000 K, held it at 3200 K for 4.5 ps, cooled it to 1400 K in 9 ps and then to 100 K, and relaxed it. r²SCAN in our DFT code at 500 eV (PAW, Γ point, dipole correction) then relaxed it for up to 12 steps, towards 0.12 eV/Å. Atoms tagged 0 stayed where the potentials put them, and those tagged 2 moved as one body. The undoped stacks' and crystalline oxides' values were calculated beforehand in our DFT code, with the same PAW files. A threshold shift is the vacuum step of a blank, which is the same stack with a layer of HfO₂, less this stack's. The learned potential is poor for open 4f shells, so it melted Lu in place of Tm, and only the DFT relaxation tells the two apart. There Tm is trivalent, with its 4f electrons held in the core, so their levels are left out of the gap. The blank's layer has as many cations as this one. What HSE06 adds to the blank is taken from a blank with eight. No cell was tested for whether bonds still join the silica to the hafnia.", "check_against_measurements": "At this dose the method failed its check. With La, Al and Y, mean shifts from the blank were 0.165 V off, where predicting no shift gives 0.166, though the three came out in the measured order. From the stack with no layer, which wasn't the check's zero, they were 0.05 V off. The measured values were interpolated or scaled from other doses, and the other elements and quantities are unchecked at this one. Measured with Mg alone, in other stacks: −0.2 V (Ritzenthaler et al., ICICDT 2015) and −0.5 V (Sato et al., VLSI Symposium 2008), both at unknown doses. No measured shift was compared for Tm.", "limits": "There is no silicon channel, gate metal or fixed charge, and the layer was put at the interface by hand. The potentials have no explicit long-range electrostatics. PET-MAD's energies favour large dipoles more than r²SCAN's do, so it probably exaggerates differences between layers. The slab's free faces can set its gap. The melt's height is fixed by an assumed volume for each oxide, which the added thickness mostly repeats.", "note": "This is one small glass. Its step scatters from glass to glass by 0.6 to 1.2 V, depending on the layer, so only the mean of many is a prediction. A state's shares are as our DFT code divides it among the atoms, and another division would give other shares.", "caution": "Some of these results are doubtful; see the notes after them.", "zero_of_the_shifts": "The blank only adds HfO₂ to HfO₂, which should shift nothing, yet its vacuum step lies 0.21 ± 0.05 V from that of the stack with no layer, for an unknown cause. So the zero of these shifts is unsure by about that much, and those from the blank were mostly more negative than the measured ones.", "threshold_shift_of_all_cells_V": {"mean": -0.26, "standard_error": 0.084, "cells": 127, "mean_from_the_stack_with_no_layer": -0.047}, "r2SCAN": {"vacuum_step_hafnia_less_silica_eV": -1.572, "slab_gap_eV": 4.426, "highest_filled_state_shares": {"Si": 0.01, "O": 0.96, "Hf": 0.02, "Mg": 0.0, "Tm": 0.01}, "lowest_empty_state_shares": {"Si": 0.0, "O": 0.38, "Hf": 0.62, "Mg": 0.0, "Tm": 0.0}, "threshold_shift_V": -0.592, "largest_force_left_eV_per_angstrom": 0.05, "dopants": {"Mg": {"effective_coordination_number": 3.97, "oxygen_bond_angstrom": 2.032, "share_of_its_oxygens_on_Si": 0.71, "share_of_its_oxygens_on_Hf": 0.29}, "Tm": {"effective_coordination_number": 4.33, "oxygen_bond_angstrom": 2.169, "share_of_its_oxygens_on_Si": 0.89, "share_of_its_oxygens_on_Hf": 0.22}}, "Si_O_Si_bridges": 41, "oxygens_on_one_Si": 14, "O_O_bonds": 0}, "structure_from_the_learned_potentials": {"cell_angstrom": [10.5, 10.5, 28.0], "elements": "Si Si O O Si O Si O O O O O Si O O O Si O O O O Si O O Si O O O O O Si O O O O O O Si O O Si O O O Si O O O O O O Si O Si O O O Si O Si Si O Si Si Si Si Si O Si O Si O O O O Hf O Hf O O Hf O O Hf Hf Hf O Hf Hf O Hf O O O O O O O O Hf Hf O O O Hf Hf O Hf O O O O O Hf O O Hf Hf O O O Hf O O O O O Hf O O O Hf Hf O O O O Hf Hf Hf O O O O O Mg O Tm Tm O O O Mg", "tags": "111011001010100101001111001110011000111011100111001000000111101000000110222122221111121121111222212122212212221121122211112111211122212211212121111111111", "positions_angstrom": [[0.493, 8.103, 10.744], [0.177, 5.139, 11.187], [9.514, 7.868, 10.091], [8.092, 8.083, 7.963], [0.222, 2.888, 9.279], [0.217, 8.915, 12.119], [3.524, 4.917, 7.988], [3.116, 3.634, 7.044], [1.559, 8.861, 9.804], [4.098, 6.416, 5.496], [4.718, 2.958, 11.815], [0.769, 2.7, 6.067], [2.27, 2.612, 15.288], [2.774, 8.664, 6.466], [2.64, 6.227, 7.629], [7.633, 1.583, 9.913], [5.498, 5.743, 6.129], [1.122, 5.43, 17.805], [1.29, 6.825, 5.541], [4.812, 10.078, 6.06], [3.881, 8.669, 10.965], [4.946, 3.488, 10.288], [3.09, 6.994, 13.036], [2.739, 0.526, 10.854], [6.309, 0.128, 6.255], [5.06, 5.32, 7.635], [7.51, 5.835, 13.368], [5.579, 7.72, 12.867], [3.765, 4.396, 9.562], [6.863, 2.955, 7.698], [2.055, 2.389, 7.023], [5.16, 2.149, 9.386], [3.878, 9.612, 13.43], [10.346, 6.828, 7.882], [1.585, 2.335, 8.582], [8.13, 5.674, 8.976], [4.222, 9.772, 16.148], [8.602, 1.638, 11.191], [8.006, 2.554, 12.411], [6.619, 6.899, 6.072], [9.314, 9.496, 12.694], [10.047, 2.131, 10.553], [7.024, 6.743, 11.011], [3.594, 10.123, 8.496], [2.75, 7.057, 6.235], [8.987, 4.975, 11.239], [6.397, 4.267, 10.409], [8.178, 8.329, 12.814], [6.418, 1.572, 5.495], [9.166, 7.465, 5.641], [8.79, 0.123, 11.677], [3.431, 10.082, 6.889], [10.021, 4.987, 6.13], [7.791, 7.989, 6.355], [2.642, 0.963, 6.525], [6.151, 4.342, 5.521], [6.517, 0.387, 7.84], [4.038, 8.174, 12.543], [9.114, 4.187, 15.074], [2.98, 9.7, 10.007], [4.814, 10.225, 14.693], [9.66, 3.036, 8.05], [7.567, 5.349, 10.437], [9.029, 7.041, 8.802], [10.364, 6.546, 6.271], [6.956, 3.012, 6.065], [6.589, 1.735, 8.725], [8.534, 3.008, 5.668], [9.867, 3.431, 6.476], [0.908, 6.57, 11.076], [7.057, 7.187, 12.568], [7.341, 9.453, 5.802], [5.953, 7.414, 22.498], [8.346, 9.162, 20.491], [3.146, 0.413, 22.446], [5.193, 3.862, 16.686], [5.624, 2.163, 20.688], [9.762, 0.409, 20.977], [5.953, 0.414, 22.499], [3.096, 9.164, 20.489], [0.371, 7.218, 16.921], [9.432, 10.071, 14.19], [9.073, 3.85, 18.692], [3.022, 2.006, 18.396], [10.312, 3.982, 16.874], [7.097, 9.162, 22.076], [1.439, 1.22, 15.409], [8.122, 2.018, 18.294], [4.511, 7.413, 20.972], [3.864, 5.4, 16.512], [3.6, 9.242, 18.004], [1.13, 2.491, 17.89], [7.827, 7.507, 15.589], [5.624, 5.662, 20.686], [3.095, 2.164, 20.49], [0.704, 0.41, 22.502], [3.095, 5.666, 20.49], [3.523, 2.52, 16.405], [8.394, 3.914, 22.451], [7.978, 5.99, 18.499], [1.849, 5.66, 22.077], [5.953, 3.914, 22.5], [0.374, 9.162, 20.689], [1.367, 3.932, 15.588], [7.098, 5.662, 22.077], [1.848, 2.161, 22.077], [2.174, 7.801, 17.554], [7.098, 2.162, 22.077], [0.703, 3.911, 22.505], [3.144, 3.913, 22.445], [7.114, 7.722, 18.489], [4.295, 7.453, 18.838], [8.345, 2.164, 20.492], [7.652, 5.497, 15.377], [0.731, 6.721, 15.119], [3.145, 7.413, 22.448], [9.761, 7.411, 20.977], [4.512, 3.914, 20.973], [4.364, 0.476, 18.855], [9.383, 2.067, 16.73], [6.379, 2.571, 17.711], [3.066, 5.89, 18.22], [0.373, 5.661, 20.69], [6.651, 5.242, 17.2], [9.661, 7.391, 18.849], [9.217, 5.8, 16.914], [0.373, 2.161, 20.692], [7.999, 9.41, 15.415], [4.002, 3.895, 18.729], [2.025, 0.093, 18.026], [0.705, 7.411, 22.502], [1.85, 9.16, 22.076], [9.761, 3.91, 20.978], [9.99, 9.19, 16.856], [8.394, 7.413, 22.451], [8.394, 0.412, 22.449], [7.598, 10.369, 17.179], [8.52, 9.109, 18.446], [4.513, 0.414, 20.974], [0.388, 0.658, 17.03], [5.623, 9.164, 20.686], [9.533, 0.449, 18.875], [8.345, 5.665, 20.492], [2.714, 2.996, 13.79], [6.155, 3.991, 14.927], [9.069, 4.092, 13.133], [0.484, 4.589, 12.664], [3.408, 1.429, 12.569], [1.955, 5.504, 14.01], [4.869, 1.285, 14.167], [0.651, 4.336, 9.877], [6.34, 9.783, 14.539], [6.094, 2.738, 13.383]]}, "structure_after_r2SCAN": {"cell_angstrom": [10.5, 10.5, 28.0], "elements": "Si Si O O Si O Si O O O O O Si O O O Si O O O O Si O O Si O O O O O Si O O O O O O Si O O Si O O O Si O O O O O O Si O Si O O O Si O Si Si O Si Si Si Si Si O Si O Si O O O O Hf O Hf O O Hf O O Hf Hf Hf O Hf Hf O Hf O O O O O O O O Hf Hf O O O Hf Hf O Hf O O O O O Hf O O Hf Hf O O O Hf O O O O O Hf O O O Hf Hf O O O O Hf Hf Hf O O O O O Mg O Tm Tm O O O Mg", "tags": "111011001010100101001111001110011000111011100111001000000111101000000110222122221111121121111222212122212212221121122211112111211122212211212121111111111", "positions_angstrom": [[0.488, 8.114, 10.749], [0.158, 5.159, 11.188], [9.517, 7.862, 10.092], [8.092, 8.083, 7.963], [0.227, 2.914, 9.273], [0.211, 8.945, 12.116], [3.524, 4.917, 7.988], [3.116, 3.634, 7.044], [1.547, 8.869, 9.801], [4.098, 6.416, 5.496], [4.671, 2.995, 11.791], [0.769, 2.7, 6.067], [2.158, 2.743, 15.211], [2.774, 8.664, 6.466], [2.64, 6.227, 7.629], [7.644, 1.616, 9.897], [5.498, 5.743, 6.129], [0.975, 5.581, 17.732], [1.29, 6.825, 5.541], [4.812, 10.078, 6.06], [3.883, 8.755, 10.931], [4.939, 3.514, 10.273], [3.06, 7.126, 13.013], [2.674, 0.581, 10.805], [6.309, 0.128, 6.255], [5.06, 5.32, 7.635], [7.427, 5.927, 13.302], [5.556, 7.837, 12.809], [3.749, 4.413, 9.562], [6.863, 2.955, 7.698], [2.055, 2.389, 7.023], [5.167, 2.166, 9.389], [3.826, 9.726, 13.375], [10.346, 6.828, 7.882], [1.585, 2.335, 8.582], [8.13, 5.674, 8.976], [4.146, 9.881, 16.074], [8.605, 1.675, 11.174], [7.99, 2.574, 12.396], [6.619, 6.899, 6.072], [9.31, 9.553, 12.658], [10.053, 2.18, 10.562], [7.008, 6.819, 10.948], [3.594, 10.123, 8.496], [2.75, 7.057, 6.235], [8.967, 5.024, 11.25], [6.379, 4.308, 10.428], [8.154, 8.407, 12.783], [6.418, 1.572, 5.495], [9.166, 7.465, 5.641], [8.802, 0.15, 11.611], [3.431, 10.082, 6.889], [10.021, 4.987, 6.13], [7.791, 7.989, 6.355], [2.642, 0.963, 6.525], [6.151, 4.342, 5.521], [6.517, 0.387, 7.84], [4.019, 8.287, 12.504], [8.988, 4.289, 15.025], [2.947, 9.744, 9.985], [4.756, 10.346, 14.637], [9.66, 3.036, 8.05], [7.547, 5.395, 10.437], [9.029, 7.041, 8.802], [10.364, 6.546, 6.271], [6.956, 3.012, 6.065], [6.589, 1.735, 8.725], [8.534, 3.008, 5.668], [9.867, 3.431, 6.476], [0.899, 6.589, 11.123], [7.021, 7.283, 12.499], [7.341, 9.453, 5.802], [5.744, 7.58, 22.402], [8.137, 9.328, 20.395], [2.937, 0.579, 22.35], [5.062, 3.993, 16.585], [5.415, 2.329, 20.591], [9.554, 0.576, 20.88], [5.744, 0.58, 22.402], [2.887, 9.33, 20.393], [0.226, 7.356, 16.816], [9.411, 10.179, 14.135], [8.914, 4.0, 18.607], [2.852, 2.148, 18.307], [10.186, 4.12, 16.801], [6.888, 9.328, 21.98], [1.309, 1.359, 15.281], [7.981, 2.168, 18.195], [4.302, 7.579, 20.875], [3.673, 5.509, 16.362], [3.445, 9.382, 17.902], [0.964, 2.606, 17.8], [7.709, 7.624, 15.528], [5.415, 5.828, 20.59], [2.886, 2.33, 20.393], [0.495, 0.576, 22.406], [2.886, 5.832, 20.393], [3.388, 2.637, 16.339], [8.185, 4.08, 22.354], [7.822, 6.138, 18.396], [1.64, 5.826, 21.98], [5.744, 4.08, 22.404], [0.165, 9.328, 20.592], [1.236, 4.04, 15.524], [6.889, 5.828, 21.98], [1.64, 2.327, 21.98], [2.037, 7.941, 17.414], [6.889, 2.328, 21.981], [0.494, 4.077, 22.408], [2.935, 4.079, 22.348], [6.95, 7.862, 18.413], [4.122, 7.601, 18.744], [8.136, 2.33, 20.396], [7.533, 5.609, 15.294], [0.615, 6.811, 15.037], [2.936, 7.58, 22.351], [9.552, 7.577, 20.88], [4.303, 4.08, 20.876], [4.181, 0.626, 18.767], [9.238, 2.208, 16.632], [6.231, 2.696, 17.607], [2.919, 6.034, 18.095], [0.164, 5.827, 20.594], [6.482, 5.388, 17.107], [9.492, 7.549, 18.749], [9.076, 5.931, 16.827], [0.164, 2.327, 20.595], [7.928, 9.514, 15.312], [3.842, 4.058, 18.628], [1.873, 0.234, 17.876], [0.496, 7.577, 22.405], [1.641, 9.326, 21.979], [9.552, 4.077, 20.881], [9.844, 9.322, 16.756], [8.185, 7.579, 22.355], [8.185, 0.578, 22.353], [7.458, 10.486, 17.048], [8.345, 9.251, 18.348], [4.304, 0.58, 20.877], [0.233, 0.792, 16.894], [5.414, 9.33, 20.59], [9.357, 0.597, 18.777], [8.136, 5.831, 20.395], [2.678, 3.164, 13.75], [6.036, 4.1, 14.848], [9.068, 4.093, 13.116], [0.466, 4.59, 12.655], [3.298, 1.507, 12.543], [1.946, 5.605, 13.996], [4.775, 1.409, 14.147], [0.637, 4.375, 9.865], [6.28, 9.921, 14.43], [6.039, 2.809, 13.334]]}, "notes_on_the_results": {"known_limit": "Where our DFT code holds a lanthanide's 4f shell in the core, it uses pslibrary's PAW files with an added f projector. That projector was set by agreement with VASP, so a repeat in VASP isn't wholly independent. "}, "run_times": ["melt and quench of 2 cells with the learned potential PET-MAD, 64 runs (153 atoms): 1,889 to 3,567 s each on 4 vCPUs (AMD EPYC, Intel Xeon).", "r²SCAN relaxation in our DFT code, 128 runs (153 atoms): 100 to 646 s each on 16 vCPUs (AMD EPYC, Intel Xeon).", "HSE06 single point in our DFT code, 4 runs (153 atoms): 414 to 759 s each on 16 vCPUs (AMD EPYC)."]}